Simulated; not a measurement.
{"formula": "LaZrSb2", "space_group": "R-3m", "property": "Mössbauer parameters", "of": {"nucleus": "121Sb"}, "method": {"name": "r²SCAN+rVV10", "program": "dft", "known_error": "In our tests its isomer shifts missed 16 measured ones by 0.5 mm/s on average, and its quadrupole couplings missed 83 measured ones of various elements, three of them Sb's, by 10% in the median."}, "notes": ["The parameters are for atoms at rest. Velocities are for the γ ray of 37.13 keV. The coupling is eQVzz, for the ground level's tabulated quadrupole moment Q of −543 mb (Stone, IAEA, INDC(NDS)-0833, 2021).", "The isomer shift is against InSb, from the density at the nucleus by a straight line that is fitted to the measured shifts of 16 sites. In our tests that line put InSb itself at +0.47 mm/s, and not at zero. How well it ranks similar crystals hasn't been tested.", "Spin–orbit coupling is left out, which can move the gradients at and beside Sb. In our tests it moved some heavy elements' by next to nothing, and Bi's in Bi₂Se₃ by over half."], "values": {"sites": {"Sb": {"isomer_shift_mm_per_s": 1.28, "quadrupole_coupling_mm_per_s": 0.48, "Vzz_1e21_V_per_m2": -1.09, "asymmetry": 0, "Vzz_axis": "along c"}}}, "structure": {"cell": {"a": 4.322, "c": 21.561}, "sites": [["La", "3a", 0, 0, 0], ["Zr", "3b", 0, 0, 0.5], ["Sb", "6c", 0, 0, 0.2404]], "relaxed_in": "r²SCAN+rVV10", "starting_structure": "a calculated one from the Alexandria database"}, "ground_state": {"method": "r²SCAN+rVV10", "program": "dft", "energy_above_hull_meV_per_atom": 57, "magnetic_order": "none"}, "notes_on_the_results": {"notes": ["By Löwdin's projections, Sb's valence shell holds 1.54 s and 3.83 p electrons, of which the p orbital along the axis of Vzz holds 1.27 electrons, and the two across it 1.28 each on average. These counts move charge from anions to cations, so they compare only between sites with like neighbours, and to about 0.03 electron. In our tests an imbalance of under 0.2 electron followed the gradient poorly. In a few test crystals an s electron was worth about −19 mm/s of shift, and a p electron +1."]}, "run_times": {"this_property": ["r²SCAN+rVV10 single point with electric field gradients, 2 runs (4 atoms): 10 s (4,000 k-points) and 24 s (8,788 k-points) on 16 vCPUs.", "r²SCAN+rVV10 single point (4 atoms, 2,048 k-points): 24 s on 4 vCPUs (AMD EPYC).", "Together these used 11 vCPU-minutes."]}}